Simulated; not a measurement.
{"formula": "Sn4SbTe7", "space_group": "P-3m1", "property": "Bader charges", "method": {"name": "r²SCAN+rVV10, with Bader's analysis of the density", "program": "our DFT code", "known_error": "In our tests on over 100 crystals, our DFT code's and VASP's mean charges of an element differed by 0.01 e in the median, and by about 0.3 e at most, in perchlorates, where our DFT code's match a calculation with all the electrons."}, "notes": ["Sites are numbered by element in the order of the structure's list, and are given only where an element's atoms differ by 0.05 e or more.", "A Bader charge is not an oxidation state: in a salt it's usually smaller, and in an alloy it also counts how the atoms share the space.", "Our own script averages the atoms' charges, and gives any maximum of the density on a bond between two like atoms of a non-metal or metalloid to those atoms.", "Electrons between the atoms, as in an electride, count as an atom's unless the density has a maximum there.", "The values leave out spin–orbit coupling."], "values": {"mean_charges_e": {"Sn": 0.7, "Sb": 0.58, "Te": -0.48}, "charges_of_unlike_sites_e": {"Sn1": 0.67, "Sn2": 0.73, "Te1": -0.56, "Te2": -0.48, "Te3": -0.44, "Te4": -0.48}, "mean_basin_volumes_Å3": {"Sn": 24.2, "Sb": 25.6, "Te": 37.5}}, "structure": {"cell": {"a": 4.264, "c": 24.431}, "sites": [["Sn", "2d", "1/3", "2/3", 0.1653], ["Sn", "2d", "1/3", "2/3", 0.4207], ["Sb", "1a", 0, 0, 0], ["Te", "1b", 0, 0, 0.5], ["Te", "2c", 0, 0, 0.2318], ["Te", "2d", "1/3", "2/3", 0.6467], ["Te", "2d", "1/3", "2/3", 0.9248]], "relaxed_in": "r²SCAN+rVV10", "starting_structure": "a calculated one from the Alexandria database"}, "ground_state": {"method": "r²SCAN+rVV10", "program": "our DFT code", "energy_above_hull_meV_per_atom": 5, "magnetic_order": "none"}, "run_times": {"this_property": ["Our DFT code, r²SCAN+rVV10 single point with Bader charges (12 atoms, 288 k-points): 17 s on 16 vCPUs (AMD EPYC)."]}}